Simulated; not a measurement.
{"what": "Modifying a surface, as before an etch: O replaced by 2 Br, on bare α-Al₂O₃(1-102)", "coverage": "5 exchanges in the cell, which is 4.1 per nm², or 1 for each (1×1) cell of the unreconstructed face", "series": "The coverage changes, through 1, 2, 5 and 8 in the cell.", "method": "Plane-wave PAW DFT in our DFT code, with a smooth cutoff centred on 570 eV, a Γ-centred 2×2 mesh, a dipole correction, and Gaussian smearing of 0.02 eV, extrapolated to zero. Slabs and gases were relaxed in r²SCAN+rVV10. RPBE, rev-vdW-DF2 and HSE06 are single points on the r²SCAN+rVV10 structures and lattice, and of those only rev-vdW-DF2 has dispersion. The cell keeps the untreated lattice, so a modified layer can be strained. Energies have no zero-point, thermal or spin–orbit terms, and none is a barrier. Each slab's energy had a search for lower electronic states, spin-polarised ones included (a lighter one in HSE06). Each gas is the lowest of a few shapes, in each functional's own lowest spin, which needn't be the measured ground state.", "starting_surface": "Al₆₀O₉₀, over 121.7 Å². The slab was cut from the bulk crystal, with 3 layers of five planes, of which the lowest is held. Its back is bare and relaxed.", "search": "Basin hopping with short anneals, on the learned potentials PET-MAD-XS and PET-MAD-S (1.6), which have no spin, tried 16,457 structures, with the added atoms on the surface, in its bonds and beneath it. From the lowest, 400 more were tried on another learned potential. The lowest structures from other starting surfaces, at a neighbouring coverage (after a further search) and with other added elements were also tried here, first on a learned potential. The structure shown was missed by this coverage's own search, and made from the lowest with another element in the added one's place. The surface's own atoms could move, but none was added or lost beyond the exchange, which fixes only the net composition. A structure didn't count if a molecule had come off, if two like added atoms had bonded, if one lay among the held atoms, or if it stood over 6 Å above the starting top. DFT calculated 21 of them and relaxed 15, with PET-MAD-S choosing the optimiser's steps. The lowest in this cell needn't be the real surface's form, nor one that it can reach.", "known_errors": "This surface's values haven't been checked against measurements. On elemental metals, r²SCAN+rVV10 overbound 14 measured adatoms by a mean 12% of their bonds (0.41 eV), and RPBE erred by 5%. Against nine measured enthalpies of reactions among main-group gases, the bare electronic energies were off by a mean 2% (0.16 eV) in r²SCAN+rVV10, 8% in RPBE, 5% in rev-vdW-DF2 and 2% in HSE06. Against four of tungsten's fluorides, which also lack spin–orbit coupling, r²SCAN+rVV10 overbound by a mean 7% (0.9 eV). Removal energies haven't been checked against measurements, and aren't etch rates. They can jump by several eV between coverages, with how well the hole heals. Of about 1,600 whose remaining atoms another calculation also reached, a fifth were over 10% lower with the rest in its lowest known form. RPBE's removal energies can be far below the others'. In one test each on Si, TiN and HfO₂, relaxing the slabs in RPBE at its own volume raised them by 1, 5 and 19% (up to 0.65 eV), which closed under a fifth of that difference. A second search, twice as hard and from another seed, ended over 0.05 eV a cell above or below the first in 3 of 78 plain overlayers, and in 33 of 76 rebuilt layers. Those 33 differed by a median 3% of the mean reaction energy (0.04 eV), and four by over 10%. On the same structures and one k-point, VASP differed from our DFT code by a mean 0.7% in both 173 reaction energies (0.01 eV) and 100 removal energies (0.03 eV). Lower structures can still have been missed. A rebuilt layer's shift of levels depends on the structure that its search ended in, which all the methods share. In 76 such layers a second search moved it by a mean 22% (0.24 eV) in r²SCAN+rVV10, and by up to 2 eV, with a change of sign. It moved 78 plain overlayers' shifts by a mean 4%, and seven of those by 0.05 to 0.5 eV.", "lowest_structure_in_r²SCAN+rVV10": "Back bonds broken in the cell, besides those of the atoms that were exchanged: 12. Added atoms that lie beneath a neighbour: 0. Atoms other than H, N, O, S and halogens that lie over 1.2 Å from the starting places that they best match: 4 Al (up to 7.4 Å; 1 lifted by over 1.5 Å, and at most 2.9). New bonds among the surface's own atoms: 7 Al–O.", "reaction_energies_eV (negative is downhill)": [{"reaction": "O(surface) + 2 HBr(g) → 2 Br(surface) + H₂O(g)", "mean_from_the_starting_surface": {"r²SCAN+rVV10": -1.01, "RPBE": -0.53, "rev-vdW-DF2": -0.91, "HSE06": -0.76}, "methods_on_its_sign": "they agree", "mean_from_2_to_5_in_the_cell": {"r²SCAN+rVV10": -0.82, "RPBE": -0.21, "rev-vdW-DF2": -0.71, "HSE06": -0.55}}, {"reaction": "O(surface) + Br₂(g) → 2 Br(surface) + 1/2 O₂(g)", "mean_from_the_starting_surface": {"r²SCAN+rVV10": 0.43, "RPBE": 0.88, "rev-vdW-DF2": 0.63, "HSE06": 0.76}, "methods_on_its_sign": "they agree"}], "taking_off_an_atom": {"about": "The energy to take one atom of the surface into the gas, alone or with ligands from within 5 Å. PET-MAD-S ranked up to 12 unlike atoms that have enough within that reach, mostly with only their own and the nearest others, and DFT relaxed what the easiest of those left behind. That had no further search, so each value is an upper bound on its reaction's energy in this cell. A lone atom was taken from a modified site. Bonds and moves are net changes, since a like atom can drop into the hole. Only these products were tried.", "from_this_surface": [{"leaves_as": "AlBr₃(g)", "its_unpaired_electrons_in_r²SCAN+rVV10": 0, "energy_eV": {"r²SCAN+rVV10": 3.29, "RPBE": 0.68, "rev-vdW-DF2": 2.92, "HSE06": 2.0}, "methods_on_the_sign": "they agree", "bonds_cut": {"Al–O": 3, "Al–Br": 3}, "net_bonds_gained_by_the_rest": {"Al–O": -1, "Al–Br": -1}, "its_ligands": "It had 3 of its 3 ligands already.", "atoms_tried": 8, "largest_move_of_the_rest_Å": 0.96, "with_the_rest_in_its_lowest_known_form": {"about": "Another calculation reached a lower structure of the remaining atoms, by taking AlBr₃ off the surface with O replaced by 2 Br (5 in the cell), in another structure of that surface. Getting there from this one may take several hops, which weren't calculated.", "energy_eV": {"r²SCAN+rVV10": 2.25, "RPBE": 0.2, "rev-vdW-DF2": 1.85, "HSE06": 1.38}}}]}, "the_modified_layer": {"about": "All in r²SCAN+rVV10, as means over each group. For the surface's own atoms, two numbers are the values before and after the modification. Bonds are judged by distance. A back bond joins two of the starting surface's atoms, other than H and terminal groups, and counts as broken once it's 25% longer or another atom has gone into it. ICOHP (more negative for a stronger covalent bond, and not a bond energy) and the bond order ICOBI come from our DFT code's own, still provisional projection, and compare only between bonds of the same elements. Bader's charges are left out where their basins are in doubt. Löwdin's depend on the projection, and show only trends.", "added_atoms": [{"atoms": "6 Br, bonded to 2 Al", "height_over_those_Å": 1.42, "Bader_charge_e": -0.8, "Löwdin_charge_e": -0.11, "Br–Al": {"length_Å": 2.517, "range_Å": [2.36, 2.85], "ICOHP_eV": -4.09, "ICOBI": 0.52}}, {"atoms": "4 Br, bonded to 1 Al", "height_over_those_Å": 1.62, "Bader_charge_e": -0.79, "Löwdin_charge_e": -0.18, "Br–Al": {"length_Å": 2.296, "range_Å": [2.23, 2.37], "ICOHP_eV": -6.6, "ICOBI": 0.86}}], "lowest_and_highest_added_atom_over_the_starting_top_Å": [-0.15, 4.24], "mean_distance_to_the_nearest_like_added_atom_Å": {"Br": 3.45}, "the_surface's_atoms": [{"atoms": "7 Al, bonded to 1 Br of the added atoms", "rise_Å": 0.21, "Bader_charge_e": [2.58, 2.56], "change_of_Löwdin_charge_e": -0.17, "back_bonds_an_atom": {"before": 5.3, "kept": 3.9, "broken": 0.7, "lost_in_the_exchange": 0.7, "new": {"O": 0.3}}, "kept_back_bonds": {"to": "O", "length_Å": [1.896, 1.878], "ICOHP_eV": [-4.73, -4.84], "ICOBI": [0.426, 0.432]}}, {"atoms": "2 Al, bonded to 2 Br of the added atoms", "rise_Å": 0.78, "Bader_charge_e": [2.58, 2.53], "change_of_Löwdin_charge_e": -0.26, "back_bonds_an_atom": {"before": 5.0, "kept": 3.0, "broken": 0.5, "lost_in_the_exchange": 1.5, "new": {"O": 0.5}}, "kept_back_bonds": {"to": "O", "length_Å": [1.899, 1.872], "ICOHP_eV": [-4.66, -4.86], "ICOBI": [0.432, 0.444]}}, {"atoms": "1 lifted Al, bonded to 2 Br of the added atoms", "rise_Å": 2.9, "Bader_charge_e": [2.58, 2.5], "change_of_Löwdin_charge_e": -0.3, "back_bonds_an_atom": {"before": 5.0, "kept": 0.0, "broken": 3.0, "lost_in_the_exchange": 2.0, "new": {"O": 2.0}}}, {"atoms": "1 Al, bonded to 3 Br of the added atoms", "rise_Å": 0.9, "Bader_charge_e": [2.58, 2.5], "change_of_Löwdin_charge_e": -0.4, "back_bonds_an_atom": {"before": 5.0, "kept": 2.0, "broken": 1.0, "lost_in_the_exchange": 2.0, "new": {"O": 1.0}}, "kept_back_bonds": {"to": "O", "length_Å": [1.938, 1.945], "ICOHP_eV": [-4.35, -3.81], "ICOBI": [0.411, 0.356]}}], "broken_back_bonds_in_the_cell": 12}, "levels_eV": {"about": "The edges are the highest filled and lowest empty levels on the mesh, from the vacuum over the top face. The whole slab's are often states of its untreated back, so the upper half's take only levels with a third or more of their weight above about the starting slab's middle, and can jump by 1 eV or more as a level crosses that share. They are a thin slab's, which may be surface states, and aren't the bulk's ionisation energy or electron affinity.", "edges": {"r²SCAN+rVV10": {"before": {"whole_slab": [-6.56, -1.76], "upper_half": [-6.56, -1.76]}, "after": {"whole_slab": [-7.39, -3.37], "upper_half": [-7.39, -2.75]}}, "HSE06": {"before": {"whole_slab": [-7.35, -1.57], "upper_half": [-7.35, -1.57]}, "after": {"whole_slab": [-7.89, -3.23], "upper_half": [-7.89, -2.57]}}}, "rise_of_the_vacuum_level_over_the_held_atoms'_potential": {"r²SCAN+rVV10": 1.66, "RPBE": 1.6, "rev-vdW-DF2": 1.48, "HSE06": 1.72}}, "other_structures": {"others_that_r²SCAN+rVV10_relaxed_to_within_0.01_to_0.2_eV_a_cell": 3, "some_with_other_sites_or_bonds (which needn't be the next lowest)": [{"r²SCAN+rVV10_energy_above_this_one_eV_a_cell": 0.14, "added_atoms": "6 Br bonded to 2 Al; 4 Br bonded to 1 Al. Broken bonds of the surface's own: 6. New ones: 4."}, {"r²SCAN+rVV10_energy_above_this_one_eV_a_cell": 0.16, "added_atoms": "5 Br bonded to 1 Al; 5 Br bonded to 2 Al. Broken bonds of the surface's own: 6. New ones: 4."}]}, "structure": {"about": "Relaxed in r²SCAN+rVV10, in Cartesian Å, and without its 80 deepest atoms.", "cell": [[10.798, 0.0, 0.0], [0.674, 11.272, 0.0], [0.0, 0.0, 28.0]], "added": ["Br 2.52 9.93 15.24", "Br 3.92 6.59 14.40", "Br 4.66 1.14 13.70", "Br 8.54 9.49 13.00", "Br 6.96 5.87 12.95", "Br 8.28 2.15 12.08", "Br 1.56 0.36 12.05", "Br 10.23 6.57 12.04", "Br 3.88 4.04 11.98", "Br 0.50 3.90 10.84"], "others": ["Al 3.30 8.77 13.49", "O 4.55 9.44 12.41", "O 2.29 7.81 12.38", "Al 3.13 6.28 12.00", "Al 5.19 11.05 11.90", "Al 8.06 7.48 11.49", "O 6.13 0.15 11.05", "O 4.57 6.86 11.05", "O 11.15 9.32 10.96", "O 6.63 8.64 10.95", "Al 1.52 8.04 10.77", "Al 4.81 8.72 10.74", "Al 5.81 5.49 10.73", "Al 7.99 10.08 10.66", "Al 6.49 2.13 10.61", "Al 11.27 11.06 10.57", "O 2.20 6.31 10.31", "O 6.61 3.93 10.22", "O 4.68 10.55 10.14", "O 9.49 10.95 10.05", "O 7.23 6.37 10.04", "O 8.76 8.44 10.03", "O 4.80 1.95 10.02", "O 3.03 8.71 10.00", "O 10.61 1.38 9.82", "Al 0.39 5.80 9.35", "Al 10.29 9.09 9.32", "Al 5.37 0.21 9.28", "Al 3.69 6.85 9.28", "Al 8.03 4.66 9.24", "Al 8.89 1.37 9.23", "Al 2.96 10.36 9.22", "Al 7.03 8.05 9.20", "Al 1.27 2.24 9.19", "Al 4.35 3.42 9.16", "O 4.73 5.30 9.04", "O 0.58 7.64 9.01", "O 7.01 1.40 8.97", "O 5.19 8.04 8.90", "O 1.08 10.33 8.89", "O 9.45 5.75 8.88", "O 7.16 10.00 8.88", "O 2.65 3.48 8.85", "O 8.91 3.15 8.84", "O 2.35 0.86 8.84", "O 1.11 5.49 7.65", "O 3.08 7.29 7.61", "O 9.72 9.56 7.60", "O 7.27 5.08 7.59", "O 5.27 3.23 7.58", "O 4.85 0.59 7.57", "O 7.73 7.75 7.55", "O 3.58 9.98 7.54", "O 0.63 2.80 7.53", "O 9.45 0.97 7.51", "Al 1.27 7.40 7.25", "Al 5.47 5.13 7.24", "Al 8.82 6.27 7.24", "Al 11.23 10.78 7.23", "Al 6.39 1.78 7.23", "Al 2.13 4.00 7.21", "Al 7.90 9.70 7.21", "Al 4.61 8.51 7.20", "Al 9.62 2.92 7.19", "Al 3.03 0.66 7.17"]}, "run_times": ["r²SCAN+rVV10 relaxation of the starting surface in our DFT code, with other functionals' single points (150 atoms): 1,498 s on 16 vCPUs (Intel Xeon).", "r²SCAN+rVV10 relaxations of a gas in our DFT code, with other functionals' single points, 5 runs (2 to 4 atoms): 55 to 800 s each on 8 vCPUs (AMD EPYC).", "relaxations with the treatment undone, on the learned potential PET-MAD-S (1.6): 144 s on 16 vCPUs (Intel Xeon 6975P-C).", "HSE06 single points in our DFT code, from r²SCAN+rVV10's states (150 atoms): 586 s on 32 vCPUs (Intel Xeon).", "basin hopping on the learned potentials PET-MAD-XS and PET-MAD-S (1.6), 3 runs (155 atoms): 5,280 to 6,388 s each on 16 vCPUs (AMD EPYC, Intel Xeon).", "random changes to structures, with no calculation, 2 runs: 13 to 14 s each on 4 vCPUs (Intel Xeon).", "relaxations with a learned potential, and not DFT, 7 runs (155 atoms): 2 to 16 s each on one shared H100.", "r²SCAN+rVV10 relaxations of a coverage's candidates in our DFT code, with other functionals' single points, 2 runs (155 atoms): 683 to 2,226 s each on 16 vCPUs (AMD EPYC, AMD EPYC 9755).", "r²SCAN+rVV10 relaxations of the surfaces that products leave behind, in our DFT code, with other functionals' single points (151 atoms): 636 s on 16 vCPUs (AMD EPYC 9755).", "HSE06 single points in our DFT code, from r²SCAN+rVV10's states (155 atoms): 72 s on one H100."]}